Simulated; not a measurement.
{"reaction": "B(OiPr)3 → B(OH)(OiPr)2 + propene", "what": "Loss of an alkene from OiPr in triisopropoxyborane, in the gas", "ligands": {"OiPr": "isopropoxo", "OH": "hydroxo"}, "about": "Each species is calculated as one uncharged molecule in vacuum, in its lowest form found, whatever its form in a real solid, liquid or vapour. Molecules are chosen to fill series, and some have never been made.", "series": ["Loss of an alkene from OiPr in M(OiPr)3, in the gas", "Loss of an alkene from X in BX3, in the gas", "Loss of an alkene from OiPr in B(OiPr)Z2, in the gas"], "method": {"program": "The DFT code, in Gaussian basis sets, with all electrons and scalar relativity (X2C).", "structures": "Shapes, conformers and spins were searched with the learned potential OrbMol-v2. The lowest few of each spin were then relaxed in PBE0-D3(BJ), which also gave the harmonic vibrations. That used x2c-TZVPPall on C and H, and the energies' basis on other atoms.", "energies": "Single points on those structures, each with a search for lower electronic states, in x2c-TZVPPall (quadruple zeta from K on) with added diffuse functions, and with no counterpoise correction. Open shells are unrestricted, and so is a singlet where that lowers it. Each species has the spin that is lowest in ωB97M-V, which is the main method. ωB97M(2) is a double hybrid.", "CCSD(T)": "On restricted Hartree–Fock orbitals, in x2c-TZVPPall, plus MP2's change on going to x2c-QZVPPall with added diffuse functions. Hf to Hg instead have cc-pwCVTZ-PP and cc-pwCVQZ-PP, with core potentials. The valence is correlated, with any shells just under it, and the rest is frozen. It isn't extrapolated to a complete basis.", "thermal_terms": "An ideal gas at 1 bar, of rigid rotors with PBE0-D3(BJ)'s unscaled harmonic vibrations. The entropy of modes under about 100 cm⁻¹ is damped by Grimme's formula. Only one conformer counts, so entropies and free energies of floppy molecules are rough. All the methods share these terms, and the spin–orbit shift.", "charges_and_bond_orders": "Intrinsic charges and spin populations come from the DFT code's own form of intrinsic atomic orbitals, and bond orders are Wiberg–Mayer indices in similar orbitals.", "spin_orbit_coupling": "Only degenerate radicals' first-order lowering is counted, from their PBE0 orbitals, or for a free atom from the DFT code's built-in PBE atom."}, "check_against_measurements": "This kind of step is unchecked, as the check had no such case. On 16 measured enthalpies of reductive elimination (of H2, CH4, SiH4 or a halogen, mostly from groups 13 and 14), ωB97M-V is off by a mean of 11 kJ/mol (3.7%), and passes the marks that were set beforehand.", "check_of_the_search": "Of 139 random reactions that were searched again, with 2.5 times the effort and other random starts, 0 of 263 species and 2 of 32 saddles came out over 4 kJ/mol lower. The largest fall in a barrier was 41 kJ/mol (13%). The reaction enthalpies moved by a mean of 0.1 kJ/mol (0.04%). That leaves out 1 whose repeat hadn't ended.", "products_less_reactants": {"enthalpy_at_298_K_kJ_per_mol": {"ωB97M-V": 64.9, "PBE0-D3(BJ)": 70.6, "r²SCAN-D4": 67.3, "ωB97M(2)": 66.2, "CCSD(T)": 61.3}, "agreement": "The 5 values agree on its sign. They span 9 kJ/mol, or 14% of ωB97M-V's.", "its_parts_kJ_per_mol": {"ωB97M-V electronic energy": 74.7, "spin–orbit shift": 0.0, "PBE0-D3(BJ) zero-point energy": -11.6, "heating to 298 K": 1.9}, "PBE0-D3(BJ)_entropy_at_298_K_J_per_mol_K": 193, "ωB97M-V_Gibbs_energy_at_1_bar_kJ_per_mol": {"298 K": 7, "500 K": -34, "700 K": -75}, "D3(BJ)_dispersion's_part_of_PBE0's_value_kJ_per_mol": 12.2}, "barrier": {"path": "One step, in the reactant's spin, in which a hydrogen moves from the alkyl group's second carbon to the ligand's donor atom, whose bond to that group breaks. No other mechanism was searched, and one may be faster.", "search": "It's the lowest found in 48 tries with the learned potential OrbMol-v2, refined in PBE0-D3(BJ). Only the potential's own saddle, which lies close by, was followed downhill to both sides.", "check_against_measurements": "This kind of step is unchecked, as the check had no such case. A check on 9 measured activation energies (of β-hydride elimination from alkyls of B, Al and Ga, and of the decay of SiH4, Si2H6 and GeH4) missed its marks, as only 5 gave a saddle in PBE0. With ωB97M-V added for such saddles, 9 of the same cases give one, and ωB97M-V is off by a mean of 10 kJ/mol (6.3%), and most on Si2H6, whose saddle lies under its products. Its changes between like molecules are 83% off, and too few are clear for a verdict.", "from_the_separate_reactants_to_the_saddle_without_tunnelling": {"enthalpy_at_298_K_kJ_per_mol": {"ωB97M-V": 259.8, "PBE0-D3(BJ)": 253.2, "r²SCAN-D4": 237.3, "ωB97M(2)": 263.0, "CCSD(T)": 266.3}, "agreement": "The 5 values agree on its sign. They span 29 kJ/mol, or 11% of ωB97M-V's.", "its_parts_kJ_per_mol": {"ωB97M-V electronic energy": 280.9, "spin–orbit shift": 0.0, "PBE0-D3(BJ) zero-point energy": -21.8, "heating to 298 K": 0.7}, "PBE0-D3(BJ)_entropy_at_298_K_J_per_mol_K": 14, "ωB97M-V_Gibbs_energy_at_1_bar_kJ_per_mol": {"298 K": 256, "500 K": 253, "700 K": 250}, "D3(BJ)_dispersion's_part_of_PBE0's_value_kJ_per_mol": -1.3}, "saddle_in_PBE0-D3(BJ)": {"imaginary_wavenumber_cm⁻¹": 1544, "breaking": [{"bond": "C–H", "length_Å": 1.291, "order": 0.48}, {"bond": "O–C", "length_Å": 2.088, "order": 0.32}], "forming": [{"bond": "O–H", "length_Å": 1.365, "order": 0.29}], "moving_hydrogen's_intrinsic_charge_e": 0.33, "centre's_intrinsic_charge_e": 0.64, "atoms_Å": "B 0.000 0.000 0.000; C -0.648 1.396 -2.784; C -0.827 -0.028 -2.299; C -2.011 -0.711 -2.950; O -1.048 -0.039 -0.896; H -1.538 1.987 -2.555; H -0.486 1.419 -3.864; H 0.213 1.857 -2.298; H 0.084 -0.593 -2.519; H -1.888 -0.746 -4.034; H -2.117 -1.732 -2.581; H -2.931 -0.167 -2.725; C 3.523 0.743 -0.363; C 2.405 0.006 0.343; C 2.788 -1.419 0.691; O 1.278 0.004 -0.517; H 3.217 1.762 -0.603; H 4.414 0.787 0.266; H 3.782 0.234 -1.294; H 2.144 0.538 1.264; H 3.660 -1.438 1.348; H 1.966 -1.925 1.200; H 3.028 -1.976 -0.218; C -2.355 -1.840 1.460; C -1.741 -0.940 2.453; C -0.728 -1.339 3.337; O -0.275 0.020 1.318; H -1.706 -2.687 1.235; H -3.278 -2.232 1.905; H -2.607 -1.314 0.542; H -2.222 0.018 2.607; H -0.462 -2.390 3.360; H -0.036 -0.733 2.431; H -0.597 -0.784 4.258"}}, "rates": {"method": "Transition-state theory for this one path, with no tunnelling or recrossing. It's capped where the step or its reverse would outrun the collisions of hard spheres 5 Å across. It's the forward rate alone, in the high-pressure limit, so a small molecule at a reactor's pressure can be far slower, and a surface far faster. The rates aren't checked against measurements, and an error of 10 kJ/mol changes one 8-fold at 300 °C. The methods share their entropies, whose error can be tenfold too, and isn't in the spread.", "200 °C": {"log10_of_the_rate_per_s": {"ωB97M-V": -15.0, "PBE0-D3(BJ)": -14.3, "r²SCAN-D4": -12.5, "ωB97M(2)": -15.3, "CCSD(T)": -15.7}, "spread_across_methods_in_powers_of_ten": 3.2, "in_ωB97M-V": {"set_by": "the saddle", "ΔH_kJ_per_mol": 261, "log10_of_the_prefactor_of_exp(−ΔH/RT)_per_s": 13.8}}, "300 °C": {"log10_of_the_rate_per_s": {"ωB97M-V": -9.9, "PBE0-D3(BJ)": -9.3, "r²SCAN-D4": -7.8, "ωB97M(2)": -10.2, "CCSD(T)": -10.5}, "spread_across_methods_in_powers_of_ten": 2.6, "in_ωB97M-V": {"set_by": "the saddle", "ΔH_kJ_per_mol": 261, "log10_of_the_prefactor_of_exp(−ΔH/RT)_per_s": 13.9}}, "400 °C": {"log10_of_the_rate_per_s": {"ωB97M-V": -6.3, "PBE0-D3(BJ)": -5.8, "r²SCAN-D4": -4.6, "ωB97M(2)": -6.6, "CCSD(T)": -6.8}, "spread_across_methods_in_powers_of_ten": 2.3, "in_ωB97M-V": {"set_by": "the saddle", "ΔH_kJ_per_mol": 261, "log10_of_the_prefactor_of_exp(−ΔH/RT)_per_s": 14.0}}}, "species": [{"species": "B(OiPr)3", "name": "triisopropoxyborane", "formula": "C9H21BO3", "spin": "singlet", "starts_relaxed": {"by the learned potential": 48, "by DFT, until clearly higher": 2}, "in_PBE0-D3(BJ)": {"bonds_to_the_centre": [{"ligand": "OiPr", "count": 3, "distances_Å": {"B–O": 1.364}, "bond_order": 1.07, "relaxed_force_constant_N_per_m": 602, "ligand's_intrinsic_charge_e": -0.22}], "angles_degrees": {"O–B–O": [120]}, "centre's_charge_e": {"intrinsic": 0.66, "Bader": 2.38}, "dipole_moment_D": 0.06, "highest_filled_level_eV": -7.9, "orbital_gap_eV": 7.71, "zero_point_energy_kJ_per_mol": 793.7, "entropy_at_298_K_J_per_mol_K": 528, "strongest_harmonic_infrared_bands_[cm⁻¹,km/mol]": [[1161, 260], [1368, 554], [1408, 219], [1442, 819], [3134, 272]], "atoms_Å": "B 0.000 0.000 0.000; C -1.030 2.892 -0.796; C -1.024 1.575 -1.545; C -2.191 1.446 -2.498; O -1.111 0.496 -0.617; H -1.949 2.991 -0.215; H -0.971 3.730 -1.494; H -0.178 2.950 -0.119; H -0.085 1.484 -2.099; H -2.163 2.240 -3.246; H -2.164 0.485 -3.012; H -3.135 1.517 -1.953; C 2.590 0.746 1.672; C 2.407 0.031 0.349; C 3.565 0.257 -0.596; O 1.230 0.510 -0.296; H 1.737 0.562 2.327; H 3.491 0.394 2.177; H 2.683 1.822 1.509; H 2.290 -1.041 0.537; H 4.494 -0.112 -0.158; H 3.398 -0.262 -1.541; H 3.680 1.323 -0.805; C -1.173 -2.987 1.681; C -1.390 -1.555 1.251; C -2.018 -0.711 2.341; O -0.117 -1.017 0.901; H -0.516 -3.025 2.553; H -2.123 -3.457 1.943; H -0.711 -3.565 0.879; H -2.034 -1.531 0.367; H -1.377 -0.701 3.226; H -2.158 0.314 1.998; H -2.992 -1.113 2.626"}}, {"species": "B(OH)(OiPr)2", "name": "hydroxydiisopropoxyborane", "formula": "C6H15BO3", "spin": "singlet", "starts_relaxed": {"by the learned potential": 40, "by DFT, until clearly higher": 2}, "in_PBE0-D3(BJ)": {"bonds_to_the_centre": [{"ligand": "OH", "count": 1, "distances_Å": {"B–O": 1.371}, "bond_order": 1.08, "relaxed_force_constant_N_per_m": 596, "ligand's_intrinsic_charge_e": -0.24}, {"ligand": "OiPr", "count": 2, "distances_Å": {"B–O": 1.36}, "bond_order": 1.08, "relaxed_force_constant_N_per_m": 617, "ligand's_intrinsic_charge_e": -0.22}], "angles_degrees": {"O–B–O": [119, 121]}, "centre's_charge_e": {"intrinsic": 0.69, "Bader": 2.38}, "dipole_moment_D": 0.38, "highest_filled_level_eV": -8.0, "orbital_gap_eV": 7.8, "zero_point_energy_kJ_per_mol": 572.7, "entropy_at_298_K_J_per_mol_K": 457, "strongest_harmonic_infrared_bands_[cm⁻¹,km/mol]": [[1373, 228], [1409, 167], [1429, 382], [1471, 426], [3135, 177]], "atoms_Å": "B 0.000 0.000 0.000; O 1.161 -0.731 -0.004; H 1.135 -1.420 0.660; C 1.796 2.356 -1.169; C 0.832 1.385 -1.818; C 0.140 1.975 -3.025; O -0.181 1.019 -0.882; H 2.277 1.899 -0.304; H 2.574 2.652 -1.875; H 1.265 3.253 -0.844; H 1.377 0.483 -2.113; H 0.870 2.256 -3.785; H -0.554 1.256 -3.462; H -0.423 2.867 -2.740; C -3.256 -0.515 1.504; C -2.192 0.416 0.969; C -1.999 1.639 1.841; O -0.974 -0.323 0.898; H -2.990 -0.857 2.507; H -4.219 -0.004 1.558; H -3.364 -1.389 0.860; H -2.462 0.738 -0.042; H -1.703 1.340 2.849; H -1.227 2.287 1.426; H -2.926 2.211 1.909"}}, {"species": "propene", "name": "propene", "formula": "C3H6", "smiles": "C=CC", "spin": "singlet"}], "run_times": ["search over shapes, conformers and spins, with the learned potential OrbMol-v2, 3 runs (9 to 34 atoms): 18 to 171 s each on 4 vCPUs (AMD EPYC).", "PBE0-D3(BJ) relaxations and vibrations, in the DFT code (34 atoms): 177 s on 16 vCPUs (AMD EPYC).", "single points in four functionals, with PBE0's charges and bond orders, in the DFT code, 2 runs (34 atoms): 129 to 174 s each on 16 vCPUs (AMD EPYC).", "PBE0-D3(BJ) relaxations and vibrations, in the DFT code (25 atoms): 182 s on 8 vCPUs (AMD EPYC).", "single points in four functionals, with PBE0's charges and bond orders, in the DFT code (25 atoms): 129 s on 8 vCPUs (AMD EPYC).", "PBE0-D3(BJ) relaxations and vibrations, in the DFT code (9 atoms): 12 s on 4 vCPUs (AMD EPYC).", "single points in four functionals, with PBE0's charges and bond orders, in the DFT code (9 atoms): 27 s on 4 vCPUs (AMD EPYC).", "CCSD(T) in a triple-zeta basis, and MP2 in a quadruple-zeta one, in the DFT code (34 atoms): 54 s on one H200.", "CCSD(T) in a triple-zeta basis, and MP2 in a quadruple-zeta one, in the DFT code (25 atoms): 571 s on 32 vCPUs (AMD EPYC).", "CCSD(T) in a triple-zeta basis, and MP2 in a quadruple-zeta one, in the DFT code (9 atoms): 7 s on 8 vCPUs (AMD EPYC).", "search for the saddle point, with the learned potential OrbMol-v2 (34 atoms): 1,096 s on 4 vCPUs (AMD EPYC).", "PBE0-D3(BJ) saddle search and vibrations, in the DFT code (34 atoms): 178 s on 16 vCPUs (AMD EPYC).", "CCSD(T) in a triple-zeta basis, and MP2 in a quadruple-zeta one, in the DFT code (34 atoms): 53 s on one H100."]}